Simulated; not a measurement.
{"material": "amorphous Lu₂Ti₂O₇ on GaN", "family": "amorphous insulators on GaN and silicon carbide", "design": {"channel": "GaN", "host": "Lu", "guest": "Ti", "share": 0.5, "nitrogen": 0}, "what": "one periodic stack of amorphous Lu₂Ti₂O₇ and GaN(0001), with two interfaces", "formula": "Ga120Lu20Ti20H18N120O79", "method": "Quenched from the melt with the learned potential PET-MAD, and partly relaxed in r²SCAN with the channel's inner planes held. The barriers use this stack's line-up, HSE06 edges for the channel, and dielectric-dependent PBE0 edges for the vibrating glass. The channel is two mirrored halves, whose backs are capped with hydrogen and face each other across a gap.", "check_against_measurements": {"summary": "Barriers for holes were compared with 18 photoemission values from three groups, mostly of simple oxides on GaN. A change of insulator within one group's values was 0.63 eV off, against 1.03 eV for predicting no change, but among the metal oxides alone it was hardly better than predicting no change. Barriers for electrons failed the same check (1.6 eV off, no better than no change), and oxynitrides, the interface's own dipole and the other properties are unchecked.", "properties": {"barrier for holes": {"bar": "missed, with an error in a change of 0.63 eV, where 0.5 was allowed and predicting no change gives 1.03", "least_change_taken_as_resolved": "0.65 eV"}}, "failed": {"barrier for electrons": "an error in a change of 1.63 eV, against a bar of 0.50 and 1.60 for predicting no change"}}, "known_limit": "Against 12 measured cases on GaN and SiC, ten of this method's conduction edges were within about 0.8 eV, as often high as low. MgO's was about 3 eV too low, and that of an oxide of Al and Ti 1.5 eV too high. So a change in the barrier for electrons between insulators was no better than predicting none.", "caveats": ["By our own rule, a cell is partly crystallised if its cations' strongest Bragg peak is over half a perfect crystal's. Glassy ones have 0.15 to 0.4 of it, and some lie between.", "The hybrid's gaps of these glasses can miss those of real films by about 2 eV either way. Silica's is 9.9 eV against a measured 8.9 (Afanas'ev and Stesmans, 2000), and MgO's barriers on GaN are 2.3 eV for holes and 0.1 for electrons, against a measured 1.2 and 2.8 (Supardan and colleagues, 2019)."], "against_photoemission": "This very pair wasn't compared. In the check's TiO₂ on GaN, the insulator's conduction edge over the channel's valence edge is 0.53 eV above one group's measured value, and the barrier for holes is 0.34 eV above one group's measured value. This design may miss by another amount.", "quench_ps": 13.8, "partly_crystallised": false, "strongest_bragg_peak_of_the_cations": 0.281, "barriers_ev": {"electrons": 0.926, "holes": 1.067}, "r2scan_gap_at_one_k_point_ev": 2.421, "largest_force_left_ev_angstrom": 0.08, "structure_from_learned_potential": {"lattice_angstrom": [[9.567, 5.524, 0.0], [-9.567, 5.524, 0.0], [0.0, 0.0, 44.894]], "sites_fractional": [["Ga", 0.0028, 0.4984, 0.627], ["Ga", 0.1638, 0.8255, 0.6265], ["Ga", 0.9995, 0.9954, 0.6248], ["Ga", 0.1623, 0.3236, 0.6248], ["Ga", 0.3305, 0.6635, 0.6221], ["Ga", 0.3332, 0.1645, 0.6243], ["Ga", 0.4972, 0.4999, 0.6243], ["Ga", 0.6651, 0.8335, 0.6238], ["Ga", 0.4969, 0.9981, 0.6231], ["Ga", 0.6691, 0.3324, 0.6225], ["Ga", 0.8274, 0.6618, 0.6258], ["Ga", 0.8293, 0.164, 0.6263], ["N", 0.1634, 0.6624, 0.61], ["N", 0.3275, 0.9945, 0.611], ["N", 0.1653, 0.1607, 0.6096], ["N", 0.3273, 0.4932, 0.6105], ["N", 0.498, 0.8323, 0.6098], ["N", 0.5002, 0.3327, 0.6107], ["N", 0.6648, 0.6668, 0.6102], ["N", 0.8345, 0.0006, 0.6115], ["N", 0.6661, 0.1638, 0.6097], ["N", 0.8377, 0.5003, 0.6112], ["N", 0.9973, 0.8274, 0.6115], ["N", 0.9966, 0.3296, 0.6119], ["Ga", 0.1652, 0.6661, 0.567], ["Ga", 0.3317, 0.9987, 0.5673], ["Ga", 0.1664, 0.1658, 0.5668], ["Ga", 0.3324, 0.4986, 0.5669], ["Ga", 0.5, 0.8333, 0.5665], ["Ga", 0.4998, 0.3333, 0.567], ["Ga", 0.6671, 0.6669, 0.567], ["Ga", 0.834, 0.0007, 0.5674], ["Ga", 0.6673, 0.1663, 0.5666], ["Ga", 0.8351, 0.5009, 0.5674], ["Ga", 0.9999, 0.8325, 0.5678], ["Ga", 0.9994, 0.3331, 0.5679], ["N", 0.0, 0.5, 0.5529], ["N", 0.1667, 0.8333, 0.5529], ["N", 0.0, 0.0, 0.5529], ["N", 0.1667, 0.3333, 0.5529], ["N", 0.3333, 0.6667, 0.5529], ["N", 0.3333, 0.1667, 0.5529], ["N", 0.5, 0.5, 0.5529], ["N", 0.6667, 0.8333, 0.5529], ["N", 0.5, 0.0, 0.5529], ["N", 0.6667, 0.3333, 0.5529], ["N", 0.8333, 0.6667, 0.5529], ["N", 0.8333, 0.1667, 0.5529], ["Ga", 0.0, 0.5, 0.5093], ["Ga", 0.1667, 0.8333, 0.5093], ["Ga", 0.0, 0.0, 0.5093], ["Ga", 0.1667, 0.3333, 0.5093], ["Ga", 0.3333, 0.6667, 0.5093], ["Ga", 0.3333, 0.1667, 0.5093], ["Ga", 0.5, 0.5, 0.5093], ["Ga", 0.6667, 0.8333, 0.5093], ["Ga", 0.5, 0.0, 0.5093], ["Ga", 0.6667, 0.3333, 0.5093], ["Ga", 0.8333, 0.6667, 0.5093], ["Ga", 0.8333, 0.1667, 0.5093], ["N", 0.1667, 0.6667, 0.495], ["N", 0.3333, 1.0, 0.495], ["N", 0.1667, 0.1667, 0.495], ["N", 0.3333, 0.5, 0.495], ["N", 0.5, 0.8333, 0.495], ["N", 0.5, 0.3333, 0.495], ["N", 0.6667, 0.6667, 0.495], ["N", 0.8333, 1.0, 0.495], ["N", 0.6667, 0.1667, 0.495], ["N", 0.8333, 0.5, 0.495], ["N", 0.0, 0.8333, 0.495], ["N", 1.0, 0.3333, 0.495], ["Ga", 0.1667, 0.6667, 0.4514], ["Ga", 0.3333, 1.0, 0.4514], ["Ga", 0.1667, 0.1667, 0.4514], ["Ga", 0.3333, 0.5, 0.4514], ["Ga", 0.5, 0.8333, 0.4514], ["Ga", 0.5, 0.3333, 0.4514], ["Ga", 0.6667, 0.6667, 0.4514], ["Ga", 0.8333, 1.0, 0.4514], ["Ga", 0.6667, 0.1667, 0.4514], ["Ga", 0.8333, 0.5, 0.4514], ["Ga", 0.0, 0.8333, 0.4514], ["Ga", 1.0, 0.3333, 0.4514], ["N", 0.0, 0.5, 0.4372], ["N", 0.1667, 0.8333, 0.4372], ["N", 0.0, 0.0, 0.4372], ["N", 0.1667, 0.3333, 0.4372], ["N", 0.3333, 0.6667, 0.4372], ["N", 0.3333, 0.1667, 0.4372], ["N", 0.5, 0.5, 0.4372], ["N", 0.6667, 0.8333, 0.4372], ["N", 0.5, 0.0, 0.4372], ["N", 0.6667, 0.3333, 0.4372], ["N", 0.8333, 0.6667, 0.4372], ["N", 0.8333, 0.1667, 0.4372], ["Ga", 0.0, 0.5, 0.3936], ["Ga", 0.1667, 0.8333, 0.3936], ["Ga", 0.0, 0.0, 0.3936], ["Ga", 0.1667, 0.3333, 0.3936], ["Ga", 0.3333, 0.6667, 0.3936], ["Ga", 0.3333, 0.1667, 0.3936], ["Ga", 0.5, 0.5, 0.3936], ["Ga", 0.6667, 0.8333, 0.3936], ["Ga", 0.5, 0.0, 0.3936], ["Ga", 0.6667, 0.3333, 0.3936], ["Ga", 0.8333, 0.6667, 0.3936], ["Ga", 0.8333, 0.1667, 0.3936], ["N", 0.1667, 0.6667, 0.3793], ["N", 0.3333, 1.0, 0.3793], ["N", 0.1667, 0.1667, 0.3793], ["N", 0.3333, 0.5, 0.3793], ["N", 0.5, 0.8333, 0.3793], ["N", 0.5, 0.3333, 0.3793], ["N", 0.6667, 0.6667, 0.3793], ["N", 0.8333, 1.0, 0.3793], ["N", 0.6667, 0.1667, 0.3793], ["N", 0.8333, 0.5, 0.3793], ["N", 0.0, 0.8333, 0.3793], ["N", 1.0, 0.3333, 0.3793], ["H", 0.3333, 1.0, 0.3566], ["H", 0.1667, 0.1667, 0.3566], ["H", 0.3333, 0.5, 0.3566], ["H", 0.5, 0.8333, 0.3566], ["H", 0.6667, 0.6667, 0.3566], ["H", 0.6667, 0.1667, 0.3566], ["H", 0.8333, 0.5, 0.3566], ["H", 0.0, 0.8333, 0.3566], ["H", 1.0, 0.3333, 0.3566], ["Ga", 0.995, 0.5052, 0.0005], ["Ga", 0.1627, 0.8349, 0.0004], ["Ga", 0.0031, 0.0046, 0.9998], ["Ga", 0.1664, 0.338, 0.0013], ["Ga", 0.3294, 0.6692, 0.9999], ["Ga", 0.3279, 0.1685, 0.9988], ["Ga", 0.498, 0.5051, 0.0014], ["Ga", 0.6666, 0.8376, 0.0004], ["Ga", 0.4919, 0.9974, 0.9977], ["Ga", 0.6596, 0.3355, 0.9994], ["Ga", 0.8314, 0.6704, 0.0027], ["Ga", 0.833, 0.1718, 0.9999], ["N", 0.1632, 0.668, 0.0145], ["N", 0.3302, 0.0029, 0.0134], ["N", 0.1656, 0.1715, 0.0147], ["N", 0.3306, 0.505, 0.0149], ["N", 0.4973, 0.836, 0.0138], ["N", 0.4937, 0.3345, 0.0144], ["N", 0.6656, 0.6711, 0.0152], ["N", 0.8352, 0.0059, 0.0135], ["N", 0.6617, 0.1653, 0.0124], ["N", 0.8274, 0.4991, 0.0147], ["N", 1.0, 0.8385, 0.0153], ["N", 0.997, 0.338, 0.0142], ["Ga", 0.1665, 0.6668, 0.0579], ["Ga", 0.3334, 0.0007, 0.0573], ["Ga", 0.167, 0.1672, 0.0579], ["Ga", 0.3331, 0.5009, 0.0581], ["Ga", 0.4998, 0.8341, 0.0575], ["Ga", 0.499, 0.3331, 0.0576], ["Ga", 0.6664, 0.6672, 0.0584], ["Ga", 0.8341, 0.0009, 0.0575], ["Ga", 0.6656, 0.166, 0.0569], ["Ga", 0.8325, 0.4992, 0.0581], ["Ga", 0.0007, 0.8345, 0.0583], ["Ga", 0.9995, 0.3338, 0.0578], ["N", 0.0, 0.5, 0.0721], ["N", 0.1667, 0.8333, 0.0721], ["N", 0.0, 0.0, 0.0721], ["N", 0.1667, 0.3333, 0.0721], ["N", 0.3333, 0.6667, 0.0721], ["N", 0.3333, 0.1667, 0.0721], ["N", 0.5, 0.5, 0.0721], ["N", 0.6667, 0.8333, 0.0721], ["N", 0.5, 0.0, 0.0721], ["N", 0.6667, 0.3333, 0.0721], ["N", 0.8333, 0.6667, 0.0721], ["N", 0.8333, 0.1667, 0.0721], ["Ga", 0.0, 0.5, 0.1157], ["Ga", 0.1667, 0.8333, 0.1157], ["Ga", 0.0, 0.0, 0.1157], ["Ga", 0.1667, 0.3333, 0.1157], ["Ga", 0.3333, 0.6667, 0.1157], ["Ga", 0.3333, 0.1667, 0.1157], ["Ga", 0.5, 0.5, 0.1157], ["Ga", 0.6667, 0.8333, 0.1157], ["Ga", 0.5, 0.0, 0.1157], ["Ga", 0.6667, 0.3333, 0.1157], ["Ga", 0.8333, 0.6667, 0.1157], ["Ga", 0.8333, 0.1667, 0.1157], ["N", 0.1667, 0.6667, 0.13], ["N", 0.3333, 1.0, 0.13], ["N", 0.1667, 0.1667, 0.13], ["N", 0.3333, 0.5, 0.13], ["N", 0.5, 0.8333, 0.13], ["N", 0.5, 0.3333, 0.13], ["N", 0.6667, 0.6667, 0.13], ["N", 0.8333, 1.0, 0.13], ["N", 0.6667, 0.1667, 0.13], ["N", 0.8333, 0.5, 0.13], ["N", 0.0, 0.8333, 0.13], ["N", 1.0, 0.3333, 0.13], ["Ga", 0.1667, 0.6667, 0.1736], ["Ga", 0.3333, 1.0, 0.1736], ["Ga", 0.1667, 0.1667, 0.1736], ["Ga", 0.3333, 0.5, 0.1736], ["Ga", 0.5, 0.8333, 0.1736], ["Ga", 0.5, 0.3333, 0.1736], ["Ga", 0.6667, 0.6667, 0.1736], ["Ga", 0.8333, 1.0, 0.1736], ["Ga", 0.6667, 0.1667, 0.1736], ["Ga", 0.8333, 0.5, 0.1736], ["Ga", 0.0, 0.8333, 0.1736], ["Ga", 1.0, 0.3333, 0.1736], ["N", 0.0, 0.5, 0.1878], ["N", 0.1667, 0.8333, 0.1878], ["N", 0.0, 0.0, 0.1878], ["N", 0.1667, 0.3333, 0.1878], ["N", 0.3333, 0.6667, 0.1878], ["N", 0.3333, 0.1667, 0.1878], ["N", 0.5, 0.5, 0.1878], ["N", 0.6667, 0.8333, 0.1878], ["N", 0.5, 0.0, 0.1878], ["N", 0.6667, 0.3333, 0.1878], ["N", 0.8333, 0.6667, 0.1878], ["N", 0.8333, 0.1667, 0.1878], ["Ga", 0.0, 0.5, 0.2314], ["Ga", 0.1667, 0.8333, 0.2314], ["Ga", 0.0, 0.0, 0.2314], ["Ga", 0.1667, 0.3333, 0.2314], ["Ga", 0.3333, 0.6667, 0.2314], ["Ga", 0.3333, 0.1667, 0.2314], ["Ga", 0.5, 0.5, 0.2314], ["Ga", 0.6667, 0.8333, 0.2314], ["Ga", 0.5, 0.0, 0.2314], ["Ga", 0.6667, 0.3333, 0.2314], ["Ga", 0.8333, 0.6667, 0.2314], ["Ga", 0.8333, 0.1667, 0.2314], ["N", 0.1667, 0.6667, 0.2457], ["N", 0.3333, 1.0, 0.2457], ["N", 0.1667, 0.1667, 0.2457], ["N", 0.3333, 0.5, 0.2457], ["N", 0.5, 0.8333, 0.2457], ["N", 0.5, 0.3333, 0.2457], ["N", 0.6667, 0.6667, 0.2457], ["N", 0.8333, 1.0, 0.2457], ["N", 0.6667, 0.1667, 0.2457], ["N", 0.8333, 0.5, 0.2457], ["N", 0.0, 0.8333, 0.2457], ["N", 1.0, 0.3333, 0.2457], ["H", 0.3333, 1.0, 0.2684], ["H", 0.1667, 0.1667, 0.2684], ["H", 0.3333, 0.5, 0.2684], ["H", 0.5, 0.8333, 0.2684], ["H", 0.6667, 0.6667, 0.2684], ["H", 0.6667, 0.1667, 0.2684], ["H", 0.8333, 0.5, 0.2684], ["H", 0.0, 0.8333, 0.2684], ["H", 1.0, 0.3333, 0.2684], ["O", 0.211, 0.7837, 0.857], ["O", 0.1467, 0.9955, 0.7145], ["O", 0.2107, 0.5089, 0.713], ["Lu", 0.9819, 0.7927, 0.6925], ["O", 0.6053, 0.9655, 0.7754], ["O", 0.7191, 0.0646, 0.9055], ["Ti", 0.6306, 0.169, 0.6847], ["Lu", 0.6365, 0.1612, 0.933], ["O", 0.4049, 0.1374, 0.8152], ["Ti", 0.1712, 0.1343, 0.6856], ["Ti", 0.5529, 0.3565, 0.804], ["O", 0.6748, 0.8471, 0.9598], ["Lu", 0.8392, 0.0001, 0.9313], ["Lu", 0.59, 0.9156, 0.8734], ["O", 0.835, 0.592, 0.9072], ["O", 0.5148, 0.5358, 0.7242], ["O", 0.5035, 0.036, 0.6635], ["Lu", 0.4745, 0.3542, 0.9334], ["Ti", 0.2176, 0.0558, 0.8131], ["Ti", 0.4272, 0.8365, 0.7539], ["O", 0.5014, 0.5195, 0.6647], ["O", 0.7186, 0.8177, 0.9006], ["O", 0.4161, 0.3005, 0.767], ["Lu", 0.8798, 0.9278, 0.8235], ["O", 0.9307, 0.0717, 0.7774], ["Lu", 0.7293, 0.4391, 0.8714], ["O", 0.0217, 0.0189, 0.9588], ["O", 0.0883, 0.1261, 0.8262], ["O", 0.3306, 0.6736, 0.6631], ["O", 0.4383, 0.8627, 0.8184], ["O", 0.685, 0.3355, 0.6637], ["Ti", 0.2479, 0.7676, 0.8152], ["O", 0.7858, 0.5681, 0.7257], ["Lu", 0.1531, 0.8621, 0.755], ["O", 0.1501, 0.8688, 0.8049], ["O", 0.9327, 0.8497, 0.7435], ["O", 0.5258, 0.7001, 0.8421], ["O", 0.1302, 0.2671, 0.6644], ["O", 0.1713, 0.2359, 0.722], ["O", 0.1456, 0.7833, 0.6673], ["O", 0.6824, 0.8232, 0.7197], ["O", 0.9337, 0.5036, 0.8602], ["O", 0.8529, 0.2403, 0.7973], ["O", 0.0579, 0.3774, 0.9038], ["Ti", 0.1623, 0.0679, 0.9279], ["Ti", 0.1934, 0.6474, 0.6898], ["Lu", 0.6113, 0.1025, 0.8152], ["O", 0.2949, 0.4777, 0.8667], ["O", 0.653, 0.852, 0.6645], ["O", 0.4727, 0.3717, 0.8436], ["Ti", 0.9166, 0.5244, 0.7389], ["O", 0.0103, 0.8468, 0.9135], ["Lu", 0.5165, 0.6865, 0.9333], ["O", 0.0331, 0.3258, 0.8406], ["O", 0.2553, 0.7492, 0.7716], ["O", 0.1564, 0.3558, 0.9604], ["O", 0.2764, 0.9844, 0.9067], ["O", 0.0315, 0.0949, 0.9055], ["O", 0.426, 0.7949, 0.9059], ["O", 0.3231, 0.1735, 0.6655], ["Lu", 0.4146, 0.1567, 0.8703], ["Ti", 0.4721, 0.1865, 0.7493], ["O", 0.1428, 0.6979, 0.9098], ["O", 0.8045, 0.1595, 0.6686], ["Ti", 0.9836, 0.6816, 0.9367], ["O", 0.3373, 0.6921, 0.9582], ["O", 0.0712, 0.6825, 0.7208], ["O", 0.7021, 0.6105, 0.8603], ["O", 0.0089, 0.981, 0.6665], ["Lu", 0.6962, 0.678, 0.7531], ["O", 0.3852, 0.7763, 0.7166], ["Ti", 0.0196, 0.3646, 0.9426], ["O", 0.8491, 0.1969, 0.9565], ["Ti", 0.0303, 0.2432, 0.8052], ["O", 0.8074, 0.6471, 0.6667], ["O", 0.156, 0.5866, 0.8212], ["O", 0.2061, 0.0233, 0.8551], ["Ti", 0.0281, 0.0446, 0.7454], ["O", 0.6928, 0.3404, 0.8267], ["O", 0.1599, 0.8146, 0.9593], ["Lu", 0.7884, 0.1406, 0.755], ["O", 0.5825, 0.2798, 0.9016], ["O", 0.7297, 0.7918, 0.7942], ["O", 0.9395, 0.5665, 0.7765], ["O", 0.4931, 0.519, 0.9612], ["O", 0.8649, 0.6784, 0.963], ["Ti", 0.5704, 0.7963, 0.8053], ["O", 0.1571, 0.3628, 0.7812], ["Lu", 0.4914, 0.6745, 0.6925], ["Ti", 0.48, 0.5322, 0.862], ["O", 0.7183, 0.9722, 0.8321], ["O", 0.2949, 0.2311, 0.9018], ["O", 0.0421, 0.4961, 0.6688], ["O", 0.5104, 0.5299, 0.902], ["O", 0.649, 0.0533, 0.7152], ["Lu", 0.9262, 0.4456, 0.8156], ["O", 0.9079, 0.0916, 0.7187], ["O", 0.6152, 0.2333, 0.7742], ["O", 0.6377, 0.5196, 0.7891], ["O", 0.4678, 0.9852, 0.9554], ["O", 0.5521, 0.2499, 0.7126], ["Ti", 0.8196, 0.7362, 0.8875], ["O", 0.9926, 0.5077, 0.9576], ["O", 0.307, 0.1703, 0.9574], ["O", 0.1632, 0.0604, 0.7725], ["O", 0.8867, 0.3471, 0.73], ["O", 0.6292, 0.32, 0.9594], ["O", 0.4701, 0.6934, 0.7718], ["Lu", 0.1416, 0.5598, 0.8713], ["Ti", 0.3115, 0.8152, 0.9339], ["Lu", 0.1383, 0.2608, 0.8745], ["O", 0.3793, 0.9937, 0.7499], ["Lu", 0.6281, 0.4655, 0.6909], ["O", 0.9503, 0.8382, 0.8585], ["Ti", 0.1342, 0.8648, 0.8794], ["Lu", 0.0262, 0.319, 0.6973], ["O", 0.5418, 0.0698, 0.8602], ["Ti", 0.7435, 0.9762, 0.6962], ["Lu", 0.3134, 0.4215, 0.7476]]}, "structure_after_r2scan": {"lattice_angstrom": [[9.567, 5.524, 0.0], [-9.567, 5.524, 0.0], [0.0, 0.0, 44.894]], "sites_fractional": [["Ga", 0.0054, 0.4982, 0.6273], ["Ga", 0.1656, 0.8249, 0.6267], ["Ga", 0.0021, 0.9953, 0.6249], ["Ga", 0.164, 0.3231, 0.6249], ["Ga", 0.3331, 0.664, 0.6223], ["Ga", 0.3354, 0.1649, 0.6243], ["Ga", 0.4994, 0.5, 0.6247], ["Ga", 0.667, 0.8336, 0.6241], ["Ga", 0.4985, 0.9982, 0.6235], ["Ga", 0.671, 0.3326, 0.6225], ["Ga", 0.8297, 0.6621, 0.626], ["Ga", 0.8311, 0.1642, 0.6265], ["N", 0.1657, 0.6622, 0.6101], ["N", 0.3294, 0.9945, 0.6112], ["N", 0.1673, 0.1606, 0.6096], ["N", 0.3293, 0.4933, 0.6108], ["N", 0.5003, 0.8329, 0.6098], ["N", 0.5022, 0.3331, 0.6107], ["N", 0.6669, 0.6671, 0.6103], ["N", 0.8367, 0.0007, 0.6116], ["N", 0.6677, 0.1637, 0.6097], ["N", 0.84, 0.5005, 0.6113], ["N", 0.9995, 0.8273, 0.6115], ["N", 0.9985, 0.3294, 0.6119], ["Ga", 0.1656, 0.6661, 0.5671], ["Ga", 0.3319, 0.9988, 0.5674], ["Ga", 0.1666, 0.1658, 0.5669], ["Ga", 0.3325, 0.4985, 0.5672], ["Ga", 0.5003, 0.8336, 0.5666], ["Ga", 0.5, 0.3334, 0.5671], ["Ga", 0.6672, 0.6669, 0.5672], ["Ga", 0.8343, 0.0008, 0.5676], ["Ga", 0.6674, 0.1662, 0.5667], ["Ga", 0.8355, 0.5011, 0.5676], ["Ga", 0.0, 0.8323, 0.5679], ["Ga", 0.9995, 0.3332, 0.568], ["N", 0.0, 0.5, 0.5529], ["N", 0.1667, 0.8333, 0.5529], ["N", 0.0, 0.0, 0.5529], ["N", 0.1667, 0.3333, 0.5529], ["N", 0.3333, 0.6667, 0.5529], ["N", 0.3333, 0.1667, 0.5529], ["N", 0.5, 0.5, 0.5529], ["N", 0.6667, 0.8333, 0.5529], ["N", 0.5, 0.0, 0.5529], ["N", 0.6667, 0.3333, 0.5529], ["N", 0.8333, 0.6667, 0.5529], ["N", 0.8333, 0.1667, 0.5529], ["Ga", 0.0, 0.5, 0.5093], ["Ga", 0.1667, 0.8333, 0.5093], ["Ga", 0.0, 0.0, 0.5093], ["Ga", 0.1667, 0.3333, 0.5093], ["Ga", 0.3333, 0.6667, 0.5093], ["Ga", 0.3333, 0.1667, 0.5093], ["Ga", 0.5, 0.5, 0.5093], ["Ga", 0.6667, 0.8333, 0.5093], ["Ga", 0.5, 0.0, 0.5093], ["Ga", 0.6667, 0.3333, 0.5093], ["Ga", 0.8333, 0.6667, 0.5093], ["Ga", 0.8333, 0.1667, 0.5093], ["N", 0.1667, 0.6667, 0.495], ["N", 0.3333, 1.0, 0.495], ["N", 0.1667, 0.1667, 0.495], ["N", 0.3333, 0.5, 0.495], ["N", 0.5, 0.8333, 0.495], ["N", 0.5, 0.3333, 0.495], ["N", 0.6667, 0.6667, 0.495], ["N", 0.8333, 1.0, 0.495], ["N", 0.6667, 0.1667, 0.495], ["N", 0.8333, 0.5, 0.495], ["N", 0.0, 0.8333, 0.495], ["N", 1.0, 0.3333, 0.495], ["Ga", 0.1667, 0.6667, 0.4514], ["Ga", 0.3333, 1.0, 0.4514], ["Ga", 0.1667, 0.1667, 0.4514], ["Ga", 0.3333, 0.5, 0.4514], ["Ga", 0.5, 0.8333, 0.4514], ["Ga", 0.5, 0.3333, 0.4514], ["Ga", 0.6667, 0.6667, 0.4514], ["Ga", 0.8333, 1.0, 0.4514], ["Ga", 0.6667, 0.1667, 0.4514], ["Ga", 0.8333, 0.5, 0.4514], ["Ga", 0.0, 0.8333, 0.4514], ["Ga", 1.0, 0.3333, 0.4514], ["N", 0.0, 0.5, 0.4372], ["N", 0.1667, 0.8333, 0.4372], ["N", 0.0, 0.0, 0.4372], ["N", 0.1667, 0.3333, 0.4372], ["N", 0.3333, 0.6667, 0.4372], ["N", 0.3333, 0.1667, 0.4372], ["N", 0.5, 0.5, 0.4372], ["N", 0.6667, 0.8333, 0.4372], ["N", 0.5, 0.0, 0.4372], ["N", 0.6667, 0.3333, 0.4372], ["N", 0.8333, 0.6667, 0.4372], ["N", 0.8333, 0.1667, 0.4372], ["Ga", 0.0, 0.5, 0.3936], ["Ga", 0.1667, 0.8333, 0.3936], ["Ga", 0.0, 0.0, 0.3936], ["Ga", 0.1667, 0.3333, 0.3936], ["Ga", 0.3333, 0.6667, 0.3936], ["Ga", 0.3333, 0.1667, 0.3936], ["Ga", 0.5, 0.5, 0.3936], ["Ga", 0.6667, 0.8333, 0.3936], ["Ga", 0.5, 0.0, 0.3936], ["Ga", 0.6667, 0.3333, 0.3936], ["Ga", 0.8333, 0.6667, 0.3936], ["Ga", 0.8333, 0.1667, 0.3936], ["N", 0.1667, 0.6667, 0.3793], ["N", 0.3333, 1.0, 0.3793], ["N", 0.1667, 0.1667, 0.3793], ["N", 0.3333, 0.5, 0.3793], ["N", 0.5, 0.8333, 0.3793], ["N", 0.5, 0.3333, 0.3793], ["N", 0.6667, 0.6667, 0.3793], ["N", 0.8333, 1.0, 0.3793], ["N", 0.6667, 0.1667, 0.3793], ["N", 0.8333, 0.5, 0.3793], ["N", 0.0, 0.8333, 0.3793], ["N", 1.0, 0.3333, 0.3793], ["H", 0.3333, 1.0, 0.3566], ["H", 0.1667, 0.1667, 0.3566], ["H", 0.3333, 0.5, 0.3566], ["H", 0.5, 0.8333, 0.3566], ["H", 0.6667, 0.6667, 0.3566], ["H", 0.6667, 0.1667, 0.3566], ["H", 0.8333, 0.5, 0.3566], ["H", 0.0, 0.8333, 0.3566], ["H", 1.0, 0.3333, 0.3566], ["Ga", 0.9978, 0.5049, 0.0004], ["Ga", 0.1656, 0.8351, 0.0002], ["Ga", 0.0063, 0.0048, 0.9996], ["Ga", 0.1689, 0.338, 0.0015], ["Ga", 0.3326, 0.6693, 1.0], ["Ga", 0.3309, 0.1691, 0.999], ["Ga", 0.5008, 0.5052, 0.0013], ["Ga", 0.6695, 0.8377, 0.0004], ["Ga", 0.4946, 0.9976, 0.9978], ["Ga", 0.6627, 0.3352, 0.9996], ["Ga", 0.8347, 0.6704, 0.0023], ["Ga", 0.8358, 0.1717, 0.9999], ["N", 0.166, 0.6682, 0.0144], ["N", 0.3329, 0.003, 0.0134], ["N", 0.1684, 0.1718, 0.0148], ["N", 0.3334, 0.5052, 0.0149], ["N", 0.5002, 0.8362, 0.0139], ["N", 0.4966, 0.3349, 0.0144], ["N", 0.6689, 0.6714, 0.0151], ["N", 0.8382, 0.0061, 0.0135], ["N", 0.6645, 0.165, 0.0126], ["N", 0.8305, 0.4993, 0.0147], ["N", 0.0031, 0.8388, 0.0152], ["N", 0.9995, 0.3381, 0.0144], ["Ga", 0.1667, 0.6668, 0.0578], ["Ga", 0.3336, 0.0007, 0.0572], ["Ga", 0.1672, 0.1671, 0.0578], ["Ga", 0.3334, 0.501, 0.058], ["Ga", 0.5, 0.8341, 0.0574], ["Ga", 0.4991, 0.3331, 0.0576], ["Ga", 0.6669, 0.6673, 0.0582], ["Ga", 0.8345, 0.001, 0.0574], ["Ga", 0.6659, 0.1659, 0.0569], ["Ga", 0.8328, 0.4993, 0.058], ["Ga", 0.001, 0.8346, 0.0581], ["Ga", 0.9997, 0.334, 0.0578], ["N", 0.0, 0.5, 0.0721], ["N", 0.1667, 0.8333, 0.0721], ["N", 0.0, 0.0, 0.0721], ["N", 0.1667, 0.3333, 0.0721], ["N", 0.3333, 0.6667, 0.0721], ["N", 0.3333, 0.1667, 0.0721], ["N", 0.5, 0.5, 0.0721], ["N", 0.6667, 0.8333, 0.0721], ["N", 0.5, 0.0, 0.0721], ["N", 0.6667, 0.3333, 0.0721], ["N", 0.8333, 0.6667, 0.0721], ["N", 0.8333, 0.1667, 0.0721], ["Ga", 0.0, 0.5, 0.1157], ["Ga", 0.1667, 0.8333, 0.1157], ["Ga", 0.0, 0.0, 0.1157], ["Ga", 0.1667, 0.3333, 0.1157], ["Ga", 0.3333, 0.6667, 0.1157], ["Ga", 0.3333, 0.1667, 0.1157], ["Ga", 0.5, 0.5, 0.1157], ["Ga", 0.6667, 0.8333, 0.1157], ["Ga", 0.5, 0.0, 0.1157], ["Ga", 0.6667, 0.3333, 0.1157], ["Ga", 0.8333, 0.6667, 0.1157], ["Ga", 0.8333, 0.1667, 0.1157], ["N", 0.1667, 0.6667, 0.13], ["N", 0.3333, 1.0, 0.13], ["N", 0.1667, 0.1667, 0.13], ["N", 0.3333, 0.5, 0.13], ["N", 0.5, 0.8333, 0.13], ["N", 0.5, 0.3333, 0.13], ["N", 0.6667, 0.6667, 0.13], ["N", 0.8333, 1.0, 0.13], ["N", 0.6667, 0.1667, 0.13], ["N", 0.8333, 0.5, 0.13], ["N", 0.0, 0.8333, 0.13], ["N", 1.0, 0.3333, 0.13], ["Ga", 0.1667, 0.6667, 0.1736], ["Ga", 0.3333, 1.0, 0.1736], ["Ga", 0.1667, 0.1667, 0.1736], ["Ga", 0.3333, 0.5, 0.1736], ["Ga", 0.5, 0.8333, 0.1736], ["Ga", 0.5, 0.3333, 0.1736], ["Ga", 0.6667, 0.6667, 0.1736], ["Ga", 0.8333, 1.0, 0.1736], ["Ga", 0.6667, 0.1667, 0.1736], ["Ga", 0.8333, 0.5, 0.1736], ["Ga", 0.0, 0.8333, 0.1736], ["Ga", 1.0, 0.3333, 0.1736], ["N", 0.0, 0.5, 0.1878], ["N", 0.1667, 0.8333, 0.1878], ["N", 0.0, 0.0, 0.1878], ["N", 0.1667, 0.3333, 0.1878], ["N", 0.3333, 0.6667, 0.1878], ["N", 0.3333, 0.1667, 0.1878], ["N", 0.5, 0.5, 0.1878], ["N", 0.6667, 0.8333, 0.1878], ["N", 0.5, 0.0, 0.1878], ["N", 0.6667, 0.3333, 0.1878], ["N", 0.8333, 0.6667, 0.1878], ["N", 0.8333, 0.1667, 0.1878], ["Ga", 0.0, 0.5, 0.2314], ["Ga", 0.1667, 0.8333, 0.2314], ["Ga", 0.0, 0.0, 0.2314], ["Ga", 0.1667, 0.3333, 0.2314], ["Ga", 0.3333, 0.6667, 0.2314], ["Ga", 0.3333, 0.1667, 0.2314], ["Ga", 0.5, 0.5, 0.2314], ["Ga", 0.6667, 0.8333, 0.2314], ["Ga", 0.5, 0.0, 0.2314], ["Ga", 0.6667, 0.3333, 0.2314], ["Ga", 0.8333, 0.6667, 0.2314], ["Ga", 0.8333, 0.1667, 0.2314], ["N", 0.1667, 0.6667, 0.2457], ["N", 0.3333, 1.0, 0.2457], ["N", 0.1667, 0.1667, 0.2457], ["N", 0.3333, 0.5, 0.2457], ["N", 0.5, 0.8333, 0.2457], ["N", 0.5, 0.3333, 0.2457], ["N", 0.6667, 0.6667, 0.2457], ["N", 0.8333, 1.0, 0.2457], ["N", 0.6667, 0.1667, 0.2457], ["N", 0.8333, 0.5, 0.2457], ["N", 0.0, 0.8333, 0.2457], ["N", 1.0, 0.3333, 0.2457], ["H", 0.3333, 1.0, 0.2684], ["H", 0.1667, 0.1667, 0.2684], ["H", 0.3333, 0.5, 0.2684], ["H", 0.5, 0.8333, 0.2684], ["H", 0.6667, 0.6667, 0.2684], ["H", 0.6667, 0.1667, 0.2684], ["H", 0.8333, 0.5, 0.2684], ["H", 0.0, 0.8333, 0.2684], ["H", 1.0, 0.3333, 0.2684], ["O", 0.2186, 0.7855, 0.8577], ["O", 0.1531, 0.9962, 0.7146], ["O", 0.219, 0.5087, 0.7125], ["Lu", 0.9874, 0.7918, 0.6932], ["O", 0.6137, 0.9678, 0.776], ["O", 0.7265, 0.0632, 0.9056], ["Ti", 0.6343, 0.1688, 0.6848], ["Lu", 0.6423, 0.1584, 0.933], ["O", 0.4176, 0.1374, 0.8154], ["Ti", 0.176, 0.1329, 0.6855], ["Ti", 0.5639, 0.3576, 0.8041], ["O", 0.6813, 0.8477, 0.9599], ["Lu", 0.8468, 0.9986, 0.9311], ["Lu", 0.5985, 0.9151, 0.8733], ["O", 0.8448, 0.5913, 0.9071], ["O", 0.5235, 0.5375, 0.7246], ["O", 0.5072, 0.0344, 0.6639], ["Lu", 0.4829, 0.3541, 0.9333], ["Ti", 0.2298, 0.0584, 0.8129], ["Ti", 0.4376, 0.8394, 0.7541], ["O", 0.5067, 0.5193, 0.665], ["O", 0.7269, 0.8167, 0.9008], ["O", 0.4216, 0.2978, 0.7677], ["Lu", 0.8918, 0.9324, 0.8237], ["O", 0.9411, 0.0752, 0.7772], ["Lu", 0.7402, 0.4383, 0.8716], ["O", 0.0275, 0.0194, 0.9589], ["O", 0.1001, 0.1301, 0.8261], ["O", 0.3378, 0.6765, 0.6631], ["O", 0.4519, 0.8641, 0.8206], ["O", 0.6872, 0.335, 0.6635], ["Ti", 0.2617, 0.7715, 0.8164], ["O", 0.7947, 0.5697, 0.7261], ["Lu", 0.1599, 0.8591, 0.7558], ["O", 0.1624, 0.8713, 0.8053], ["O", 0.9406, 0.8485, 0.7433], ["O", 0.5394, 0.7005, 0.8421], ["O", 0.134, 0.2658, 0.6644], ["O", 0.1765, 0.235, 0.7223], ["O", 0.1486, 0.7808, 0.6673], ["O", 0.6863, 0.8255, 0.7203], ["O", 0.9452, 0.5028, 0.8605], ["O", 0.8646, 0.2441, 0.7974], ["O", 0.0666, 0.3763, 0.9038], ["Ti", 0.1711, 0.0701, 0.9279], ["Ti", 0.1997, 0.6473, 0.6897], ["Lu", 0.6244, 0.106, 0.8158], ["O", 0.3064, 0.4788, 0.8672], ["O", 0.657, 0.8522, 0.6648], ["O", 0.4822, 0.3708, 0.8436], ["Ti", 0.9257, 0.527, 0.7395], ["O", 0.0183, 0.8458, 0.9134], ["Lu", 0.5255, 0.6866, 0.9329], ["O", 0.045, 0.3288, 0.8404], ["O", 0.2691, 0.7529, 0.7726], ["O", 0.1583, 0.3531, 0.9607], ["O", 0.2835, 0.9861, 0.9067], ["O", 0.0392, 0.0936, 0.9051], ["O", 0.4332, 0.7939, 0.9058], ["O", 0.3283, 0.1733, 0.6655], ["Lu", 0.4241, 0.1574, 0.8702], ["Ti", 0.4807, 0.1868, 0.7496], ["O", 0.1508, 0.6949, 0.9107], ["O", 0.809, 0.1618, 0.6688], ["Ti", 0.9928, 0.6823, 0.9366], ["O", 0.3447, 0.6905, 0.9583], ["O", 0.0799, 0.6825, 0.7211], ["O", 0.7129, 0.6094, 0.86], ["O", 0.0153, 0.9792, 0.6663], ["Lu", 0.7055, 0.6818, 0.7535], ["O", 0.3914, 0.7766, 0.7169], ["Ti", 0.0232, 0.3624, 0.9424], ["O", 0.8527, 0.1945, 0.9567], ["Ti", 0.0423, 0.2466, 0.805], ["O", 0.8135, 0.6482, 0.6669], ["O", 0.1698, 0.5902, 0.822], ["O", 0.2149, 0.0276, 0.8549], ["Ti", 0.0371, 0.0449, 0.7453], ["O", 0.7056, 0.3437, 0.8264], ["O", 0.1677, 0.8157, 0.9593], ["Lu", 0.7971, 0.142, 0.7553], ["O", 0.5911, 0.2797, 0.9019], ["O", 0.7428, 0.7956, 0.7945], ["O", 0.9551, 0.576, 0.7769], ["O", 0.4994, 0.5188, 0.9611], ["O", 0.8729, 0.6778, 0.9629], ["Ti", 0.5815, 0.7977, 0.8055], ["O", 0.1715, 0.3687, 0.7815], ["Lu", 0.4967, 0.6755, 0.693], ["Ti", 0.4907, 0.5318, 0.8619], ["O", 0.731, 0.976, 0.8326], ["O", 0.3029, 0.2323, 0.9021], ["O", 0.0478, 0.4952, 0.6688], ["O", 0.5227, 0.5301, 0.902], ["O", 0.6553, 0.056, 0.7156], ["Lu", 0.9402, 0.4495, 0.8156], ["O", 0.914, 0.0921, 0.7185], ["O", 0.6252, 0.234, 0.7739], ["O", 0.6455, 0.5199, 0.7887], ["O", 0.4733, 0.9839, 0.9556], ["O", 0.5595, 0.2522, 0.7128], ["Ti", 0.8276, 0.7346, 0.8875], ["O", 0.9985, 0.5062, 0.9577], ["O", 0.314, 0.1719, 0.9576], ["O", 0.1693, 0.0586, 0.7727], ["O", 0.8973, 0.3503, 0.731], ["O", 0.6341, 0.3169, 0.9597], ["O", 0.4838, 0.6969, 0.772], ["Lu", 0.1531, 0.5619, 0.872], ["Ti", 0.3183, 0.8126, 0.9342], ["Lu", 0.1471, 0.2616, 0.8744], ["O", 0.3857, 0.9945, 0.7499], ["Lu", 0.6359, 0.4673, 0.6913], ["O", 0.9596, 0.8383, 0.8585], ["Ti", 0.1415, 0.8694, 0.8791], ["Lu", 0.0322, 0.3197, 0.6976], ["O", 0.5537, 0.0732, 0.8607], ["Ti", 0.7487, 0.9777, 0.6965], ["Lu", 0.3217, 0.4191, 0.7472]]}, "definitions": "The barrier for holes is the channel's valence edge less the insulator's, and that for electrons is the insulator's conduction edge less the channel's. By our own rule, the glass's valence edge passes over one filled level for every 20 anions, which in oxides usually puts it 0.2 to 0.7 eV under the highest, and with nitrogen can put it further. Its conduction edge passes over up to as many empty levels that are spread over fewer than ten atoms.", "run_times": ["r²SCAN and HSE06 on the channel's crystal (4 atoms): 11 s on 16 vCPUs (Intel Xeon).", "melt, quench and vibrations of the glass with PET-MAD, 6 runs (99 atoms): 844 to 4,492 s each on 4 vCPUs (AMD EPYC, Intel Xeon).", "r²SCAN relaxation of the glass in the DFT code, 6 runs (99 atoms): 146 to 550 s each on 16 vCPUs (AMD EPYC, Intel Xeon).", "levels of the glass in the DFT code, once with HSE06 and twice with dielectric-dependent PBE0, 6 runs (99 atoms): 419 to 1,345 s each on 16 vCPUs (AMD EPYC, Intel Xeon).", "melt and quench of the insulator on the channel with PET-MAD, 10 runs (287 atoms): 708 to 1,619 s each on 16 vCPUs (AMD EPYC, Intel Xeon).", "r²SCAN relaxation of the stack in the DFT code, 10 runs (377 atoms): 442 to 750 s each on 16 vCPUs (AMD EPYC, Intel Xeon)."]}